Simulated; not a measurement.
{"property": "adsorption energy", "adsorbate": "NO", "adsorbate_name": "nitric oxide", "adsorbate_formula": "NO", "surface": "TiN(111), with a full layer of NH in the places of the next N", "series": ["Adsorption of light diatomic gases on TiN(111), with a full layer of NH in the places of the next N, changing the molecule", "Adsorption of NO on NHx-ended nitrides, changing the nitride", "Adsorption of NO on TiN(111), changing how the surface is ended"], "definition": "The energy of the slab with one adsorbate, less those of the relaxed clean slab and the free adsorbate, so that a negative one means binding. It has no zero-point, thermal or spin–orbit term.", "method": "Plane-wave PAW DFT, with a dipole correction and Gaussian smearing of 0.2 eV, extrapolated to none. r²SCAN+rVV10 relaxed the slabs at a cutoff of 570 eV with a shifted 2×2 mesh, and their energies are single points with a shifted 3×3 mesh. rev-vdW-DF2, vdW-DF2 and RPBE each relaxed the lowest structure and its references again, with no search of its own (so a looser form may be lower in it) and with the slab scaled to its own lattice, at 510 eV (570 for vdW-DF2). The free adsorbate is in a box, at Γ with 0.01 eV of smearing. The DFT code's cutoffs are the middle of a smooth edge, and its single points have its search for lower electronic states. Its runs with the adsorbate are spin-polarised, with a free moment.", "slab": "The slab was cut from the bulk crystal, with 7 atomic layers, of which 4 are Ti. The lowest 3 are held at the bulk's places. A held layer of O covers its back. Its cell has 48 Ti, 48 N, 12 H and 12 O, and one adsorbate on one side, which is 1.08 per nm².", "search": "The learned potential PET-MAD with D3 and another learned potential proposed poses from 208 starts and 24 further moves. DFT took a few steps in 11 trials, and went on to relax 5. The search was for the whole molecule, and didn't look for its reactions, whose products may lie much lower. Starts were put in contact, so a barrier may lie between the gas and a structure here.", "known_errors": "This sort of face wasn't checked against measurements. On others r²SCAN+rVV10 mostly bound small adsorbates too strongly, with mean errors of 23% for atoms, radicals and CO on bare metals, 31% for other molecules there and 41% on bare conducting compounds. Against the RPA on its own structures, on Cu, Ru, Mo and TiN, r²SCAN+rVV10 bound molecules more strongly by 0.42 eV on average (44%, in 38 cases), and atoms and radicals by 0.45 eV (12%, in 17). rev-vdW-DF2 did so by 21% and 13%. In 70 random cases, two searches that were at least as thorough as this one differed by over 0.05 eV in five (by up to 1.2 eV, or about 50%), and in a sixth only one of them found a minimum with the molecule whole. So a lower structure is missed in a few per cent or more. In 25 cases, 1.3 to 2 times the area moved the energy by 0.02 eV on average (1%), and 0.19 at most. On ten metallic faces two more held layers moved CO's and O's energies by 0.06 eV on average (2%), and by 0.13 at most.", "notes": ["The full, ordered layer is an idealised ending."], "adsorption_energy_eV": {"r²SCAN+rVV10": -0.45, "rev-vdW-DF2": -0.13, "vdW-DF2": -0.81, "RPBE": -0.1}, "agreement": "The 4 functionals agree on the sign. They span 0.71 eV, or 158% of r²SCAN+rVV10's value.", "in_r²SCAN+rVV10": {"geometry": {"about": "A bond here is a distance within 0.4 Å of the sum of two covalent radii, or 0.3 Å with H.", "binding": "Its N is bonded to 1 Ti of the surface; its O is bonded to 1 Ti of the surface. Within the slab 3 Ti–N bonds opened.", "bonds_to_the_surface": {"adsorbate N to surface Ti (which had 6 N among its neighbours)": {"ang": [1.91], "bond_index_ICOBI": [1.04]}, "adsorbate O to surface Ti (which had 6 N among its neighbours)": {"ang": [1.93], "bond_index_ICOBI": [0.71]}}, "height_of_its_lowest_O_over_the_outermost_N_ang": 2.55, "its_most_changed_bonds_free_and_adsorbed_ang": {"N–O": [[1.146, 1.33]]}, "largest_move_in_the_slab_but_for_H_ang": {"Ti": 1.87}, "shortest_distance_to_its_periodic_images_ang": 9.02}, "parts_of_the_energy_eV": {"straining_the_slab": 3.18, "straining_the_adsorbate": 1.16, "joining_the_two_in_those_shapes": -4.79}, "rVV10's_term_within_the_whole_eV": -0.01, "bader_charges_e": {"net_on_the_adsorbate's_atoms": -1.01, "at_its_closest_bonds_before_and_after": {"adsorbate N": [0.45, -0.35], "adsorbate O": [-0.45, -0.66], "surface Ti (which had 6 N among its neighbours)": [2.0, 2.04]}}, "dipole_of_the_free_adsorbate_debye": 0.18, "work_function_clean_and_covered_eV": [2.49, 4.14], "d_band_centre_of_the_clean_site_from_the_fermi_level_eV": {"Ti": 1.08}, "moments_muB": {"free_adsorbate": 1.0, "clean_slab": 0.0, "slab_with_the_adsorbate": 0.97, "of_which_on_the_adsorbate_by_hirshfeld": 0.89}, "vibrations": {"about": "Harmonic and unscaled. The slab is fixed but for atoms bonded to the adsorbate (unless 6.5 or more times as heavy as their partner), so some modes are partly the slab's. The zero-point change is with all of it fixed. The adsorbed list has only modes with over 12% of their kinetic energy on the adsorbate. Modes against the surface are rough, and those under 100 cm⁻¹ aren't listed.", "free_per_cm": [1957], "adsorbed_per_cm": [1135, 628, 508, 316, 181, 116, 114], "change_of_zero_point_energy_on_adsorption_eV": 0.03}, "other_relaxed_structures": [{"binding": "No atom of it is within bonding distance of the surface. It accepts 3 hydrogen bonds.", "energy_from_the_same_zero_eV": -0.44}, {"binding": "No atom of it is within bonding distance of the surface. It accepts 1 hydrogen bond.", "energy_from_the_same_zero_eV": -0.41}], "structure": {"about": "In Å, from the slab's nearest atom, with z along the outward normal.", "cell_ang": [[10.347, 0.0, 0.0], [-5.174, 8.961, 0.0], [0.0, 0.0, 27.0]], "adsorbate": ["N 0.26 -0.50 1.83", "O -0.33 0.69 1.77"], "nearest_atoms_of_the_slab": ["Ti 0.00 0.00 0.00", "H -1.27 2.18 0.17", "N -0.97 1.67 -0.66", "H -1.29 -2.08 0.18", "H 2.44 0.06 0.19", "N -1.00 -1.56 -0.65", "N 1.85 0.08 -0.64", "H 1.66 -2.89 0.21", "H 1.66 3.03 0.20", "H -3.48 0.06 0.20", "N 1.68 -2.92 -0.81", "N 0.83 1.59 -3.12", "N -1.81 0.06 -3.12", "N 0.83 -1.46 -3.12"]}}, "as_the_other_functionals_relaxed_it": {"rev-vdW-DF2": {"lattice_longer_by_percent": 0.1, "bond_from_its_N_to_Ti_ang": 1.93}, "vdW-DF2": {"lattice_longer_by_percent": 2.5, "bond_from_its_N_to_Ti_ang": 1.95}, "RPBE": {"lattice_longer_by_percent": 1.2, "bond_from_its_N_to_Ti_ang": 1.93}}, "orbital_levels_from_the_vacuum_eV": {"about": "An empty level within 1.2 eV of the vacuum is left out.", "r²SCAN+rVV10": {"free_adsorbate": {"highest_filled": -4.91, "lowest_empty": -3.91}}}, "runs_below": "They are those on the slab with its adsorbate, and any that ran out of memory. The references' had like inputs, and are left out with their warnings. The first steps were stopped after six on purpose, which the DFT code can call a failure.", "run_times": ["relaxations with a learned potential, and not DFT (122 atoms): 18 s on one shared H100.", "search for poses with the learned potential PET-MAD-S 1.6.0 and D3 (122 atoms): 769 s on 16 vCPUs (AMD EPYC).", "r²SCAN+rVV10 first steps from several poses in the DFT code, 3 runs (122 atoms): 1,691 to 3,294 s each on 8 vCPUs (AMD EPYC).", "r²SCAN+rVV10 relaxation, 4 runs (122 atoms): 229 to 856 s each on 8 vCPUs (AMD EPYC, Intel Xeon).", "run in the DFT code that needed more memory, 2 runs: 392 to 967 s each on 8 vCPUs (AMD EPYC, Intel Xeon).", "r²SCAN+rVV10 forces at displaced structures, for vibrations, in the DFT code, 2 runs (122 atoms): 856 to 1,095 s each on 16 vCPUs (AMD EPYC).", "r²SCAN+rVV10 single point, 5 runs (122 atoms): 294 to 1,504 s each on 16 vCPUs (AMD EPYC).", "rev-vdW-DF2 relaxation (122 atoms): 208 s on 8 vCPUs (AMD EPYC).", "rev-vdW-DF2 single point (122 atoms): 373 s on 16 vCPUs (AMD EPYC).", "vdW-DF2 relaxation (122 atoms): 425 s on 8 vCPUs (AMD EPYC).", "vdW-DF2 single point (122 atoms): 657 s on 16 vCPUs (AMD EPYC).", "RPBE relaxation (122 atoms): 165 s on 8 vCPUs (AMD EPYC).", "RPBE single point (122 atoms): 368 s on 16 vCPUs (AMD EPYC)."]}